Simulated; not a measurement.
{"formula": "Tl2Ra2Ca3Cu4O12", "space_group": "I4/mmm", "property": "relaxed structure and formation energy", "method": {"name": "r²SCAN+U (U = 3 eV on Cu)", "program": "dft", "known_error": "On oxides, oxysalts and halides of mono- and divalent Cu in our tests, each left out of the fit of its elements' energies, it missed measured formation enthalpies by 0.02 eV per atom on average."}, "notes": ["A learned potential took the relaxation's first steps, and DFT finished it. No distortion of lower symmetry was looked for, except any that an order of spins or orbitals brings, so the crystal may be unstable against one.", "The values with spin–orbit coupling rest on a further run, with no atom moved and the spins started along c. All the others leave it out.", "The hull is built from a list of measured and predicted phases of these elements, in the same method. Most of those were relaxed by a learned potential and then loosely by DFT, which in a few left the potential's cell as it was.", "The energies of the metals with a U, and of O₂, F₂ and Cl₂, each have a shift that is fitted to measured formation enthalpies.", "A label such as Ca1 counts that element's sites, in the structure's order.", "Nearly all the compounds of Ra from which the hull is built are copies of like elements' compounds, so a missing competing phase is likelier than usual.", "Radium has no stable isotope, so this crystal is radioactive.", "Its gap is called direct or indirect in the zone of the magnetic cell, which is twice as large as the crystal's primitive cell and folds its bands.", "Its band edges weren't searched for again with spin–orbit coupling, so its gap with that may be too wide. Its two gaps alone don't show whether spin–orbit coupling has inverted the bands.", "In our tests on ten oxides and oxychlorides of divalent Cu, the gap in r²SCAN with a U missed measured ones by 0.4 eV on average, and was from 1.0 too narrow to 0.4 too wide.", "r²SCAN+U can choose the wrong magnetic order, or give one to a crystal that really has none.", "Where Cu is beyond divalent, the gap and the moments can be false: r²SCAN with a U gave both to LaCuO₃, whose films are paramagnetic metals (Wang et al., arXiv:2504.07369, 2025)."], "caution": "Some of these results are doubtful; see the notes after them.", "values": {"formation_energy_eV_per_atom": -1.829, "energy_above_hull_meV_per_atom": 16, "band_gap_eV": 0.06, "gap_is_direct": false, "least_direct_gap_eV": 0.43, "density_g_per_cm3": 7.31, "volume_Å3_per_atom": 14.1, "magnetic_order": "antiferromagnetic", "kind_of_order_is_decided_in_this_method": true, "net_moment_μB_per_formula_unit": 0.0, "formation_energy_with_spin_orbit_eV_per_atom": -1.824, "band_gap_with_spin_orbit_eV": 0.1, "dimensions_of_bonding": 3, "is_polar": false, "nearest_neighbours_Å": {"Cu–O": 1.93, "Tl–O": 1.98, "Ca–O": 2.47, "Ra–O": 2.8}, "neighbours": {"Tl": "6 O (1 at 1.98, 1 at 2.03 and 4 at 2.75 Å, the nearest two 180° apart)", "Ra": "9 O (4 at 2.80, 4 at 2.91 and 1 at 3.21 Å)", "Ca1 and Ca2": "8 O at 2.47 to 2.50 Å [CaO₈ cube]", "Cu1 and Cu2": "4 O at 1.93 to 1.94 Å [CuO₄ square]", "O1": "5 Tl (1 at 2.03 and 4 at 2.75 Å) and 1 Ra at 3.21 Å", "O2": "1 Tl at 1.98 Å and 4 Ra at 2.91 Å", "O3": "2 Cu at 1.93 Å (180° apart) and 4 Ca (2 at 2.49 and 2 at 2.50 Å)", "O4": "2 Cu at 1.94 Å (176° apart), 2 Ca at 2.47 Å and 2 Ra at 2.80 Å"}, "shortest_distances_of_other_pairs_Å": {"Cu–Cu": 3.06, "Ca–Cu": 3.11, "Ca–Ca": 3.16, "Ra–Cu": 3.44, "Tl–Tl": 3.55, "Ra–Ca": 3.56, "Ra–Ra": 3.87}, "lowest_mixture_of_other_formulas": [{"formula": "Tl2Ra2O5", "space_group": "Pnma", "share_of_atoms": 0.391, "formation_energy_eV_per_atom": -1.778, "structure_is_by_analogy": true}, {"formula": "CaCu3O4", "space_group": "Pm-3n", "share_of_atoms": 0.348, "formation_energy_eV_per_atom": -1.446, "structure_is_from": "the Materials Project"}, {"formula": "Ca2CuO3", "space_group": "Immm", "share_of_atoms": 0.261, "formation_energy_eV_per_atom": -2.476, "structure_is_from": "the Materials Project"}], "energy_above_that_mixture_meV_per_atom": 16}, "structure": {"cell": {"a": 3.869, "c": 43.319}, "sites": [["Tl", "4e", 0, 0, 0.2762], ["Ra", "4e", 0, 0, 0.1551], ["Ca", "2a", 0, 0, 0], ["Ca", "4e", 0, 0, 0.0729], ["Cu", "4e", 0, 0, 0.393], ["Cu", "4e", 0, 0, 0.4636], ["O", "4e", 0, 0, 0.2293], ["O", "4e", 0, 0, 0.322], ["O", "8g", 0, 0.5, 0.0363], ["O", "8g", 0, 0.5, 0.1084]], "relaxed_in": "r²SCAN+U (U = 3 eV on Cu)", "before_relaxation": {"source": "a guess, made by putting other elements into another crystal's structure, with its cell estimated from like compounds, by learned potentials and a fit to DFT's volumes", "space_group": "I4/mmm", "cell": {"a": 3.85, "c": 43.033}, "sites": [["Tl", "4e", 0, 0, 0.2763], ["Ra", "4e", 0, 0, 0.1572], ["Ca", "2a", 0, 0, 0], ["Ca", "4e", 0, 0, 0.0738], ["Cu", "4e", 0, 0, 0.3921], ["Cu", "4e", 0, 0, 0.4628], ["O", "4e", 0, 0, 0.2272], ["O", "4e", 0, 0, 0.3244], ["O", "8g", 0, 0.5, 0.0368], ["O", "8g", 0, 0.5, 0.1104]]}}, "notes_on_the_results": {"notes": ["One compound that might be among its lowest competing phases, Tl₇Ra₈Ca₈Cu₁₂O₃₉ (structure by analogy, space group I4/mmm, with 74 atoms in its primitive cell), went uncalculated, so the energy above the hull may be too low.", "Through its 6 O, Tl shares edges with 8 Tl and 4 Ra, and corners with 4 Tl (Tl–O–Tl 170°) and 1 Ra. Through its 9 O, Ra shares faces with 4 Ra and 1 Ca, edges with 4 Tl and 4 Cu, and corners with 1 Tl, 4 Ra and 4 Ca. Through its 8 O, Ca1 shares faces with 2 Ca, edges with 4 Ca and 8 Cu, and corners with 8 Ca. Through its 8 O, Ca2 shares faces with 1 Ra and 1 Ca, edges with 4 Ca and 8 Cu, and corners with 4 Ra and 4 Ca. Through its 4 O, Cu1 shares edges with 4 Ra and 4 Ca, and corners with 4 Cu (Cu–O–Cu 176°). Through its 4 O, Cu2 shares edges with 8 Ca, and corners with 4 Cu (Cu–O–Cu 180°).", "The formation energy is relative to hcp Tl, bcc Ra, fcc Ca, Cu's fitted energy and O₂'s fitted energy.", "Another structure of this formula, one built by analogy with a form of Tl₂Ba₂Ca₃Cu₄O₁₂, in space group I4/mmm too but with its atoms arranged differently, lies 13 meV per atom above the crystal.", "The relaxed crystal is itself among the listed phases, one built by analogy with a form of Tl₂Ba₂Ca₃Cu₄O₁₂.", "Occupations of the d shells' natural orbitals, out of 1 for each spin, with U = 3 eV on Cu: Cu1, majority 1.00 × 3, 0.97 × 2 and minority 1.00 × 3, 0.97, 0.47; Cu2, majority 1.00 × 3, 0.97 × 2 and minority 1.00 × 3, 0.96, 0.47.", "The electrons with a U may settle in several states, and this is the lowest that a search found in this cell."]}, "run_times": {"relaxation_and_ground_state": ["The learned potential PET-MAD, first guess at the structure, which DFT may not use (23 atoms): 19 s on 4 vCPUs (AMD EPYC).", "r²SCAN+U single point, 13 runs (23 atoms): from 87 s (49 k-points, spin-polarised) to 9.5 min (81 k-points, spin-polarised, light settings) on 4 vCPUs (Intel Xeon), summing to 49 min.", "r²SCAN+U single point, 15 runs (spin-polarised): from 42 s (23 atoms, 128 k-points, light settings) to 8.4 min (23 atoms, 324 k-points) on 16 vCPUs, summing to 38 min.", "r²SCAN+U single point, 4 runs (46 atoms, 100 k-points, spin-polarised, light settings): 5.0 to 7.0 min each on 32 vCPUs (Intel Xeon), summing to 24 min.", "r²SCAN+U search for the lowest filling of the orbitals, 3 runs (spin-polarised, light settings): from 3.2 min to 5.6 min (both of those: 23 atoms, 25 k-points) on 4 vCPUs (Intel Xeon), summing to 14 min.", "r²SCAN+U relaxation, 3 runs (spin-polarised): from 4.6 min (23 atoms, 121 k-points, 8 steps) to 18 min (46 atoms, 56 k-points, 8 steps) on 16 vCPUs (Intel Xeon), summing to 30 min.", "r²SCAN+U single point, with its SCF unconverged, 4 runs (46 atoms, 100 k-points, spin-polarised, light settings): 5.3 to 8.5 min each on 16 vCPUs (Intel Xeon), summing to 29 min.", "r²SCAN+U single point with band energies, 3 runs (46 atoms, spin-polarised): from 4.7 min (72 k-points, bands at 11 k-points) to 18 min (160 k-points, bands at 117 k-points) on 16 vCPUs (Intel Xeon), summing to 34 min.", "r²SCAN+U+SOC single point with band energies (46 atoms, 72 k-points, bands at 11 k-points): 26 min on 32 vCPUs (Intel Xeon).", "Together these used 66 vCPU-hours."]}}